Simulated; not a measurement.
{"formula": "BaNi2Si", "space_group": "Pmmn", "property": "electron–phonon coupling and superconductivity", "method": {"name": "Harmonic phonons and their coupling to the electrons by linear response in r²SCAN, without spin–orbit coupling, and then the isotropic Eliashberg equations, with an assumed μ* of 0.13, the conventional value (arXiv:cond-mat/9604124), which we take at the phonons' root mean square energy", "program": "dft", "known_error": "In our tests on 39 superconductors it gave 0.3 to 5.5 times the measured transition temperature, and typically 1.3 times, on 20 its λ was typically 1.5 times the value inferred from experiment, and a few metals that hardly superconduct, or don't, got transitions of up to 12 K."}, "notes": ["The mesh of phonons stands for a supercell 12 Å wide. The electrons' smearing of 0.4 eV, with which the phonons were calculated, can hide a weak charge-density wave. For the sums over the Fermi surface, the phonons and their coupling were interpolated onto a much denser mesh.", "A transition temperature of zero means that none was found down to 0.1 K."], "caution": "Some of these results are doubtful; see the notes after them.", "structure": {"origin_choice": 2, "cell": {"a": 4.028, "b": 6.523, "c": 6.021}, "sites": [["Ba", "2a", 0.25, 0.25, 0.1199], ["Ni", "4e", 0.25, 0.0653, 0.5939], ["Si", "2b", 0.25, 0.75, 0.4097]], "relaxed_in": "r²SCAN", "starting_structure": "a calculated one from the Open Quantum Materials Database"}, "values": {"electron_phonon_coupling_lambda": 0.23, "lambda_by_the_element_that_moves": {"Ba": 0.07, "Ni": 0.11, "Si": 0.04}, "three_lowest_branches_share_of_lambda_percent": 20, "most_strongly_coupled_share_of_the_zone_that_gives_half_of_lambda_percent": 40, "superconducting_temperature_K": 0.0, "superconducting_temperature_at_other_mu_star_K": {"0.10": 0, "0.16": 0}, "superconducting_temperature_anisotropic_K": 0.0, "sommerfeld_coefficient_with_phonon_enhancement_mJ_per_K2_per_mol_of_formula_units": 4.7, "states_of_both_spins_at_fermi_level_per_eV_per_atom": 0.4, "plasma_energy_eV": 3.6, "root_mean_square_fermi_speed_1e6_m_per_s": 0.5, "coupling_weighted_logarithmic_mean_phonon_energy_meV": 15, "coupling_weighted_root_mean_square_phonon_energy_meV": 21, "lambda_times_mean_square_phonon_energy_meV2": 99, "phonon_energy_below_which_half_of_lambda_lies_meV": 16, "highest_phonon_energy_meV": 48}, "ground_state": {"method": "r²SCAN", "program": "dft", "energy_above_hull_meV_per_atom": 0, "magnetic_order": "none"}, "notes_on_the_results": {"notes": ["With an eighth of the points on the mesh for the Fermi surface, λ comes out within 1%. The full mesh's density of states is within 3% of the converged one. The phonons' own mesh wasn't refined. At q = (0, 0.5, 0), q = (0, 0.5, 0.5), q = (0.5, 0, 0), q = (0.5, 0, 0.5), q = (0.5, 0.5, 0) and q = (0.5, 0.5, 0.5) in the reciprocal axes of the cell that is given, where a distortion would double the primitive cell, the phonons are merely interpolated, so an instability there could be missed."]}, "run_times": {"this_property": ["r²SCAN single point, 2 runs (8 atoms): 10 s (60 k-points) and 27 s (540 k-points) on 4 vCPUs (AMD EPYC).", "r²SCAN relaxation (8 atoms, 240 k-points, 3 steps): 9 s on 16 vCPUs (AMD EPYC).", "r²SCAN DFPT electron–phonon coupling with its ground state, Boltzmann resistivity and Eliashberg equations (8 atoms, 324 k-points, 12-point q-mesh, 6,144-point fine k- and q-mesh): 44 min on 60 vCPUs (AMD EPYC).", "Together these used 44 vCPU-hours."]}}